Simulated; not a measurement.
{"reaction": "[Ge(C₆H₄O₂)(OH)₄]²⁻ + C₆H₆O₂ ⇌ [Ge(C₆H₄O₂)₂(OH)₂]²⁻ + 2 H₂O", "what": "Exchange of hydroxide, oxide or water for C₆H₆O₂, to give Ge(IV) with 2 × catecholate, at a net charge of −2", "ligand": {"name": "catecholate", "as_a_neutral_molecule": "C₆H₆O₂", "SMILES_without_its_movable_protons,_and_with_its_donors_numbered": "[O-:1]c1ccccc1[O-:2]"}, "about": "An equilibrium in water at 25 °C and infinite dilution, of the sort that decides what wet etches, cleans and polishes dissolve and keep in solution. A complex here has one central atom, and is given in its lowest form found, with whatever number of bound waters that has. Ions and ligands are crossed to fill series, so many of these species would really precipitate, polymerise or react further, or form too slowly to be seen, and none of that is considered.", "series": ["Exchange of hydroxide, oxide or water for C₆H₆O₂, to give M(IV) with 2 × catecholate, at a net charge of −2", "Exchange of hydroxide, oxide or water for L, with a charge of 0, to give Ge(IV) with 2 × L, at a net charge of −2", "Exchange of hydroxide, oxide or water for C₆H₆O₂, to give Ge(IV) with n × catecholate, at a net charge of −2", "Exchange of hydroxide, oxide or water for C₆H₆O₂, to give Ge(IV) with 2 × catecholate, at a net charge of q"], "method": {"solvent": "There are two models of the water, both inside a continuum. The fuller one gives each solute 12 explicit outer waters, beyond any that are bound to its centre. The other has no outer waters. The continuum has no hydrogen bonds, and hydrates small or highly charged ions too weakly, so without outer waters a reaction that neutralises charge is often too favourable by many powers of ten.", "structures": "The learned potential OrbMol-v2, with a cheap continuum and corrections from DFT, searched the number of bound waters, the donors, the protons' places, the shape and the conformation. The lowest forms were then relaxed in B3LYP-D4 by PySCF, in C-PCM water with SMD's radii, with def2-SVP on H to F, def2-TZVP on heavier atoms (less the main groups' f functions), and diffuse functions on N, chalcogens and halogens. They were ranked by their free energy in ωB97M-V, the main method, less 8 kJ/mol for each bound water, which is our estimate of its gain from outer waters. The lowest was given outer waters, as were any close second and any likely form with one or two more bound waters, which may last only among outer ones. The lowest of those was then taken, by that method and the potential's vibrations, or by DFT's own where those were in doubt. It's used in every method. The model with no outer waters uses the form from which that cluster was begun, which needn't be its own lowest. Except under its clusters, a species is described below as it is with no outer waters.", "outer_waters": "The learned potential searched about 250 arrangements of the outer waters on that form, and B3LYP-D4 relaxed the whole of the likeliest cluster in which the solute keeps its protons and ligands. Its vibrations are from one-sided differences of DFT's forces, less the potential's estimate of their anharmonic error. A solute X has the chemical potential of X(H₂O)₁₂, less that of (H₂O)₁₂ at a twelfth of the liquid's concentration. One minimum so stands for the liquid's many arrangements. Bound waters may come off as it relaxes, which leaves more than 12 outer ones, and those further ones are subtracted at water's own chemical potential. The solute's conformation isn't searched again among the waters, so it may keep an inner hydrogen bond that they would really open. A free ligand, or an ion with only water's ligands, usually has the mean of two or three independent searches. Any CCSD(T) value with outer waters is ωB97M-V's, plus what CCSD(T) changes in the reaction without them, in which each proton is for this counted as H₃O⁺ less H₂O. There is none if a species has another form among the waters.", "free_energies": "All methods share the terms for nuclear motion: a rigid rotor with B3LYP-D4's unscaled harmonic vibrations, from differences of its forces, with Grimme's free-rotor entropy for modes under about 100 cm⁻¹. Small imaginary wavenumbers, which waters' nearly free turns often give, count as real. The terms include the spin's multiplicity and the symmetry number, which for a complex and its clusters is that of its donors on the nearest ideal polyhedron, halved if it's chiral and its ligand isn't. A linear complex has the whole molecule's, if that is larger. Other forms, conformers and orbital degeneracy aren't counted. Solutes are at 1 mol/L, and water is the pure liquid.", "energies": "Final energies are single points by PySCF, in the def2-TZVPD basis with density fitting, in SMD's continuum of water at 25 °C, with SMD18's radii for Br and I and at least 2 Å for each metal. Elements past Kr have def2's scalar-relativistic core potentials, and there is no other relativity, no spin–orbit coupling and no counterpoise correction. The second continuum is C-PCM, with 1.2 times the van der Waals radii (1.32 Å for H, and at least 2.4 Å for metals) and no surface tensions. The values in a vacuum are on the same structures. There most ions with two or more negative charges don't bind their last electrons, which only the basis holds in.", "water": "With outer waters, a water molecule's chemical potential is the step from (H₂O)₁₂ to (H₂O)₁₃, by the means of about 16 searches of each. Without them, it's that of one molecule in the continuum, at 55.34 mol/L.", "properties": "Charges, spins and Wiberg's bond orders are of ωB97M-V's orbitals in SMD, in intrinsic atomic orbitals that are built on the free atoms' Hartree–Fock orbitals. The frontier levels are that calculation's too, where the lowest empty one is often a diffuse state, and the dipole is about the centre of mass.", "tests": "Of 464 species that were searched again with twice the starts, 13 came out over 14 kJ/mol lower with outer waters, which is 2.5 powers of ten in a constant, and 13 as much higher. The largest fall was 25 kJ/mol. Of 925 searches of outer waters on ions that had several, 1 ended over 25 kJ/mol above their middle one, or the lower of two. Such a stray is left out, but wouldn't be noticed in a complex with a ligand, which nearly always has only one. In 189 reactions with no outer waters, ωB97M-V/def2-QZVPPD was 2.9 kJ/mol from the main method on average (4.2% of their free energies' mean size). In 189 reactions with no outer waters, ωB97M-V by Psi4 was 0.9 kJ/mol from the main method on average (1.3% of their free energies' mean size).", "runs": "The runs below include those on rival forms, whose warnings needn't apply to the forms that are used."}, "results": [{"model": "with 12 outer waters", "equation": "[Ge(C₆H₄O₂)(OH)₄]²⁻ + C₆H₆O₂ ⇌ [Ge(C₆H₄O₂)₂(OH)₂]²⁻ + 2 H₂O", "known_error": "We found too few measured constants of this sort to check it. As a rough guide, this is the check of our binding constants. Against 553 binding constants that were measured, or follow from measured constants, ωB97M-V's values with 12 outer waters were 2.5 powers of ten off on average (50% of their mean size), with a mean error of +1.8.", "scatter": "Independent searches of one solute's outer waters scatter by about 6 kJ/mol, which here is a standard deviation of about 1.5 in the value.", "log₁₀ K of exchange": {"ωB97M-V": 6.9, "PBE0-D3(BJ)": 8.6, "r²SCAN-D4": 6.9}, "agreement": "The 3 methods agree in sign, and span 1.7, or 25% of ωB97M-V's value. They share the structures and the model of the water, whose errors aren't in that spread."}, {"model": "with no outer waters", "equation": "[Ge(C₆H₄O₂)(OH)₄]²⁻ + C₆H₆O₂ ⇌ [Ge(C₆H₄O₂)₂(OH)₂]²⁻ + 2 H₂O", "known_error": "We found too few measured constants of this sort to check it. As a rough guide, this is the check of our binding constants. Against 553 binding constants that were measured, or follow from measured constants, ωB97M-V's values with no outer waters were 9.3 powers of ten off on average (185% of their mean size), with a mean error of +9.3.", "log₁₀ K of exchange": {"ωB97M-V": 10.7, "PBE0-D3(BJ)": 11.4, "r²SCAN-D4": 11.2, "LC-ωPBE-D3(BJ)": 11.5}, "agreement": "The 4 methods agree in sign, and span 0.8, or 7% of ωB97M-V's value. They share the structures and the model of the water, whose errors aren't in that spread.", "in_another_continuum": {"ωB97M-V in C-PCM": 12.6}}], "free_energy's_parts_kJ_per_mol": {"ωB97M-V energy in a vacuum": -112.3, "ωB97M-V SMD solvation": 58.7, "B3LYP-D4 nuclear motion, with spin and symmetry": -7.6, "total with no outer waters": -61.3, "ωB97M-V change to the model with outer waters": 21.9, "total with 12 outer waters": -39.4}, "species": [{"species": "[Ge(C₆H₄O₂)(OH)₄]²⁻", "spin": "singlet", "coordination_number": 6, "shape": "octahedral", "opposite_each_other": ["OH and OH", "OH and phenolic O of C₆H₄O₂", "OH and phenolic O of C₆H₄O₂"], "bonds_to_the_centre": [{"donor": "phenolic O of C₆H₄O₂", "B3LYP-D4_lengths_Å": [1.967, 1.967], "ωB97M-V_bond_orders": [0.47, 0.47]}, {"donor": "OH", "B3LYP-D4_lengths_Å": [1.892, 1.892, 1.907, 1.907], "ωB97M-V_bond_orders": [0.58, 0.58, 0.56, 0.56]}], "ωB97M-V_charges_e": {"Ge": 1.64, "C₆H₄O₂": -1.3, "OH, on average": -0.58}, "most_positive_proton": {"on": "O", "ωB97M-V_charge_e": 0.378, "B3LYP-D4_bond_length_Å": 0.968}, "ωB97M-V_levels_eV": {"highest filled": -7.272, "lowest empty": 0.904}, "ωB97M-V_dipole_D": 4.78, "ωB97M-V_SMD_solvation_energy_kJ_per_mol": -835.0, "B3LYP-D4_zero_point_energy_kJ_per_mol": 366.8, "symmetry_number": 2, "searched": {"relaxations by the learned potential": 176, "constitutions ranked by DFT": 13, "forms that DFT began to relax": 9}, "its_clusters_with_outer_waters": [{"hydrogen_bonds_given_to_the_outer_waters": 2, "hydrogen_bonds_taken_from_them": 8, "ωB97M-V_charge_on_them_e": -0.61, "B3LYP-D4_bonds_to_the_centre_Å": {"phenolic O of C₆H₄O₂": [1.943, 1.972], "OH": [1.882, 1.883, 1.906, 1.914]}, "ωB97M-V_chemical_potential_less_that_with_no_outer_waters_kJ_per_mol": -37.5}]}, {"species": "C₆H₆O₂", "spin": "singlet", "the_ligands'_movable_protons_are_on": {"phenolic O": 2}, "most_positive_proton": {"on": "O", "ωB97M-V_charge_e": 0.426, "B3LYP-D4_bond_length_Å": 0.97}, "ωB97M-V_most_negative_donor's_charge_e": -0.57, "ωB97M-V_levels_eV": {"highest filled": -8.312, "lowest empty": 1.026}, "ωB97M-V_dipole_D": 3.54, "ωB97M-V_SMD_solvation_energy_kJ_per_mol": -33.1, "B3LYP-D4_zero_point_energy_kJ_per_mol": 284.4, "symmetry_number": 1, "searched": {"relaxations by the learned potential": 132, "constitutions ranked by DFT": 1, "forms that DFT began to relax": 2}, "its_clusters_with_outer_waters": [{"hydrogen_bonds_given_to_the_outer_waters": 2, "hydrogen_bonds_taken_from_them": 3, "ωB97M-V_charge_on_them_e": 0.05, "ωB97M-V_chemical_potential_less_that_with_no_outer_waters_kJ_per_mol": 5.6}, {"hydrogen_bonds_given_to_the_outer_waters": 2, "hydrogen_bonds_taken_from_them": 3, "ωB97M-V_charge_on_them_e": 0.03, "ωB97M-V_chemical_potential_less_that_with_no_outer_waters_kJ_per_mol": 10.7}, {"hydrogen_bonds_given_to_the_outer_waters": 2, "hydrogen_bonds_taken_from_them": 3, "ωB97M-V_charge_on_them_e": 0.04, "ωB97M-V_chemical_potential_less_that_with_no_outer_waters_kJ_per_mol": 4.7}]}, {"species": "[Ge(C₆H₄O₂)₂(OH)₂]²⁻", "spin": "singlet", "coordination_number": 6, "shape": "octahedral", "opposite_each_other": ["OH and phenolic O of C₆H₄O₂", "OH and phenolic O of C₆H₄O₂", "phenolic O of C₆H₄O₂ and phenolic O of C₆H₄O₂"], "bonds_to_the_centre": [{"donor": "phenolic O of C₆H₄O₂", "B3LYP-D4_lengths_Å": [1.931, 1.932, 1.965, 1.965], "ωB97M-V_bond_orders": [0.5, 0.5, 0.48, 0.48]}, {"donor": "OH", "B3LYP-D4_lengths_Å": [1.866, 1.866], "ωB97M-V_bond_orders": [0.61, 0.61]}], "ωB97M-V_charges_e": {"Ge": 1.64, "C₆H₄O₂, on average": -1.26, "OH, on average": -0.56}, "most_positive_proton": {"on": "O", "ωB97M-V_charge_e": 0.382, "B3LYP-D4_bond_length_Å": 0.967}, "ωB97M-V_levels_eV": {"highest filled": -7.393, "lowest empty": 0.96}, "ωB97M-V_dipole_D": 8.26, "ωB97M-V_SMD_solvation_energy_kJ_per_mol": -747.8, "B3LYP-D4_zero_point_energy_kJ_per_mol": 528.5, "symmetry_number": 1.0, "searched": {"relaxations by the learned potential": 264, "constitutions ranked by DFT": 16, "forms that DFT began to relax": 9}, "B3LYP-D4_harmonic_wavenumbers_cm⁻¹": "20 43 91 108 154 208 211 225 226 248 253 257 261 272 289 298 320 337 351 467 468 518 534 555 558 565 570 583 584 624 632 638 640 753 755 757 758 812 818 861 866 866 873 883 903 938 939 980 981 1039 1040 1106 1107 1143 1144 1230 1237 1277 1289 1292 1293 1375 1376 1479 1479 1515 1520 1624 1624 1632 1633 3165 3165 3172 3172 3180 3181 3190 3190 3816 3817", "B3LYP-D4_atoms_Å": "Ge 0.000 0.000 0.000; O -0.226 0.317 -1.926; C 0.959 0.366 -2.555; C 1.108 0.535 -3.934; C 2.394 0.580 -4.501; C 3.525 0.452 -3.691; C 3.385 0.278 -2.303; C 2.112 0.236 -1.731; O 1.885 0.080 -0.414; H 0.216 0.637 -4.558; H 2.503 0.716 -5.580; H 4.525 0.484 -4.132; H 4.263 0.178 -1.658; O 0.080 -1.934 -0.342; C -1.149 -2.471 -0.398; C -1.405 -3.816 -0.677; C -2.730 -4.286 -0.710; C -3.793 -3.413 -0.466; C -3.546 -2.057 -0.188; C -2.233 -1.582 -0.154; O -1.905 -0.303 0.104; H -0.566 -4.490 -0.867; H -2.923 -5.340 -0.928; H -4.823 -3.779 -0.492; H -4.369 -1.364 0.003; O 0.356 -0.265 1.813; O -0.216 1.817 0.365; H 0.503 -1.210 1.959; H -0.402 2.273 -0.468", "its_clusters_with_outer_waters": [{"hydrogen_bonds_given_to_the_outer_waters": 1, "hydrogen_bonds_taken_from_them": 7, "ωB97M-V_charge_on_them_e": -0.5, "B3LYP-D4_bonds_to_the_centre_Å": {"phenolic O of C₆H₄O₂": [1.916, 1.919, 1.951, 1.968], "OH": [1.851, 1.877]}, "ωB97M-V_chemical_potential_less_that_with_no_outer_waters_kJ_per_mol": -26.7}], "the_first_cluster's_B3LYP-D4_atoms_Å": "Ge 0.000 0.000 0.000; O 0.250 0.185 -1.926; C 1.548 0.358 -2.243; C 2.023 0.522 -3.545; C 3.400 0.692 -3.766; C 4.292 0.697 -2.691; C 3.821 0.532 -1.377; C 2.455 0.365 -1.153; O 1.907 0.201 0.070; H 1.316 0.513 -4.379; H 3.769 0.820 -4.787; H 5.363 0.829 -2.866; H 4.508 0.535 -0.527; O 0.267 -1.940 -0.197; C -0.911 -2.572 -0.364; C -1.046 -3.958 -0.466; C -2.321 -4.522 -0.638; C -3.452 -3.704 -0.706; C -3.324 -2.309 -0.602; C -2.061 -1.744 -0.430; O -1.843 -0.415 -0.314; H -0.154 -4.587 -0.413; H -2.423 -5.608 -0.717; H -4.442 -4.146 -0.839; H -4.200 -1.658 -0.652; O -0.095 -0.249 1.858; O -0.334 1.806 0.229; H 0.207 -1.143 2.077; H -0.977 2.166 -0.414; O -1.763 1.093 -3.438; H -1.391 1.506 -4.232; H -0.981 0.734 -2.940; O -0.469 -0.763 5.373; H -1.222 -0.543 4.776; H -0.124 -1.603 4.992; O -0.531 3.038 2.595; H -0.434 2.585 1.710; H 0.015 2.493 3.197; O -3.125 2.355 2.857; H -2.187 2.691 2.830; H -3.631 2.995 3.379; O 1.851 -2.859 1.866; H 1.329 -2.607 1.066; H 2.400 -2.066 2.064; O -2.409 2.896 -1.456; H -2.248 2.285 -2.216; H -3.020 2.405 -0.853; O 3.227 -0.443 2.348; H 2.689 0.013 3.026; H 2.823 -0.143 1.496; O 1.146 1.014 3.846; H 0.707 0.502 4.560; H 0.727 0.611 3.037; O -3.478 5.275 -2.288; H -4.377 5.083 -2.592; H -3.120 4.400 -1.995; O -2.369 -0.294 3.360; H -1.606 -0.268 2.730; H -2.746 0.609 3.305; O -3.827 1.349 0.329; H -3.619 1.723 1.213; H -3.145 0.651 0.177; O 0.326 -3.136 4.120; H 0.772 -3.805 4.661; H 0.879 -3.055 3.301"}], "run_times": ["a search by a learned potential (OrbMol-v2, with a cheap continuum), with single points and forces by B3LYP-D4 in C-PCM water in PySCF (24 atoms): 604 s on 8 vCPUs (AMD EPYC).", "relaxation of the likeliest forms by B3LYP-D4 in C-PCM water, in PySCF (24 atoms): 496 s on 8 vCPUs (AMD EPYC).", "a search by a learned potential (OrbMol-v2, with a cheap continuum), with single points by B3LYP-D4 in C-PCM water in PySCF, 2 runs (3 to 14 atoms): 18 to 140 s each on 8 vCPUs (AMD EPYC).", "relaxation of the likeliest forms by B3LYP-D4 in C-PCM water, in PySCF, 2 runs (3 to 14 atoms): 17 to 51 s each on 4 vCPUs (AMD EPYC).", "vibrations by B3LYP-D4 in C-PCM water, in PySCF, 2 runs (3 to 14 atoms): 5 to 352 s each on 4 vCPUs (AMD EPYC).", "def2-TZVPD single points in PySCF, in four functionals in SMD water, and in ωB97M-V also in C-PCM and a vacuum, 6 runs (3 to 21 atoms): 11 to 904 s each on 4 vCPUs (AMD EPYC, Intel Xeon).", "vibrations by B3LYP-D4 in C-PCM water, in PySCF, 2 runs (21 to 29 atoms): 460 to 1,812 s each on 16 vCPUs (AMD EPYC).", "a search of outer waters by a learned potential (OrbMol-v2, with a cheap continuum), 5 runs (50 to 65 atoms): 992 to 1,982 s each on 32 vCPUs (AMD EPYC).", "relaxation with outer waters by B3LYP-D4 in C-PCM water, in PySCF, 4 runs (50 to 57 atoms): 470 to 1,121 s each on 16 vCPUs (AMD EPYC).", "vibrations with outer waters by B3LYP-D4 in C-PCM water, in PySCF, 13 runs (50 to 65 atoms): 1,084 to 4,195 s each on 32 vCPUs (AMD EPYC, Intel Xeon).", "def2-TZVPD single points in PySCF, in three functionals in SMD water (57 atoms): 980 s on 32 vCPUs (Intel Xeon).", "def2-TZVPD single points in PySCF, in three functionals in SMD water, 3 runs (50 atoms): 753 to 996 s each on 16 vCPUs (AMD EPYC, Intel Xeon).", "a search by a learned potential (OrbMol-v2, with a cheap continuum), with single points and forces by B3LYP-D4 in C-PCM water in PySCF (35 atoms): 748 s on 16 vCPUs (Intel Xeon).", "relaxation of the likeliest forms by B3LYP-D4 in C-PCM water, in PySCF (32 atoms): 892 s on 16 vCPUs (AMD EPYC).", "def2-TZVPD single points in PySCF, in four functionals in SMD water, and in ωB97M-V also in C-PCM and a vacuum, 3 runs (29 atoms): 1,314 to 1,455 s each on 8 vCPUs (AMD EPYC).", "def2-TZVPD single points in PySCF, in four functionals in SMD water, and in ωB97M-V also in C-PCM and a vacuum (32 atoms): 849 s on 16 vCPUs (AMD EPYC).", "relaxation with outer waters by B3LYP-D4 in C-PCM water, in PySCF (65 atoms): 963 s on 32 vCPUs (AMD EPYC).", "def2-TZVPD single points in PySCF, in three functionals in SMD water (65 atoms): 1,187 s on 60 vCPUs (Intel Xeon)."]}